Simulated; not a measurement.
{"formula": "Y7Ga2Te2", "space_group": "Imm2", "property": "magnetic moments under pressure", "method": {"name": "r²SCAN, from cells of slightly less and more volume with the shape and atoms relaxed, at 0 K", "program": "dft", "known_error": "In our tests of r²SCAN on three strongly magnetic metals, the net moment's fall with pressure was within 12% of the measured one in two of them, but three times too small in YFe₂, and in 29 crystals whose d ln m/d ln V was 1 or more, another meta-GGA found no magnetic order in half, and typically differed by a factor of two in the rest."}, "notes": ["The values leave out spin–orbit coupling.", "The remaining notes are on the crystal's structure and ground state.", "r²SCAN can give a metal moments that are too large, or that the real one lacks, and can choose the wrong order."], "structure": {"cell": {"a": 4.27, "b": 15.118, "c": 9.541}, "sites": [["Y", "2a", 0, 0, 0], ["Y", "4d", 0, 0.131, 0.4027], ["Y", "4d", 0, 0.3181, 0.614], ["Y", "4d", 0, 0.3535, 0.2439], ["Ga", "4d", 0, 0.2333, 0.9182], ["Te", "2a", 0, 0, 0.6586], ["Te", "2b", 0, 0.5, 0.7634]], "relaxed_in": "r²SCAN", "starting_structure": "a calculated one from the Alexandria database"}, "values": {"log_moment_slope_with_log_volume": 0.48, "hydrostatic_bulk_modulus_GPa": 60.5}, "ground_state": {"method": "r²SCAN", "program": "dft", "energy_above_hull_meV_per_atom": 1, "magnetic_order": "antiferromagnetic"}, "notes_on_the_results": {"notes": ["With 2% less and more volume (steps of 0.02 in ln V), and the shape and atoms relaxed, in the same magnetic order, the pressure changes by +1.26 and −1.16 GPa, which is a bulk modulus of 60.5 GPa. Each 1% of volume changes a by 0.33%, b by 0.30% and c by 0.37%.", "The integral of the spin density's size, which is 0.35 μB per atom, changes by −0.99% when squeezed and by +0.93% when stretched, so d ln m/d ln V is 0.48."]}, "run_times": {"this_property": ["r²SCAN relaxation in a fixed cell, 6 runs (22 atoms, 144 k-points, spin-polarised): from 2.8 min (1 step) to 5.8 min (5 steps) on 16 vCPUs (AMD EPYC), summing to 25 min."]}}